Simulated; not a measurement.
{"formula": "SrAuZn", "space_group": "Pnma", "property": "Mössbauer parameters", "of": {"nucleus": "197Au"}, "method": {"name": "r²SCAN", "program": "dft", "known_error": "Those of linear gold(I) were 11 to 38% too small, and those of square-planar gold(III) up to 1.9 mm/s off, most of all where the measured one is near zero."}, "notes": ["Spin–orbit coupling is left out, which can move the gradients at and beside Au. In our tests it moved some heavy elements' by next to nothing, and Bi's in Bi₂Se₃ by over half.", "The line was fitted to shifts from −1.47 to +2.45 mm/s, so one outside that range may be further off."], "values": {"sites": {"Au": {"isomer_shift_mm_per_s": null, "quadrupole_splitting_mm_per_s": 1.38, "Vzz_1e21_V_per_m2": 13.0, "asymmetry": 0.11, "Vzz_axis": "at 79° to its shortest bond (to Zn)"}}}, "structure": {"cell": {"a": 7.72, "b": 4.633, "c": 7.941}, "sites": [["Sr", "4c", 0.0043, 0.25, 0.2025], ["Au", "4c", 0.2985, 0.25, 0.9102], ["Zn", "4c", 0.181, 0.25, 0.581]], "relaxed_in": "r²SCAN", "starting_structure": "a calculated one from the Alexandria database"}, "ground_state": {"method": "r²SCAN", "program": "dft", "energy_above_hull_meV_per_atom": 11, "magnetic_order": "none"}, "notes_on_the_results": {"notes": ["The parameters are for atoms at rest. Velocities are for the γ ray of 77.3 keV. The splitting has the sign of eQVzz, for the ground level's tabulated quadrupole moment Q of +547 mb (Stone, IAEA, INDC(NDS)-0833, 2021).", "At Au the isomer shift comes out as +5.55 mm/s.", "By Löwdin's projections in the DFT code, Au's d orbitals hold 9.72 electrons, and dxy + dx²−y² − (dxz + dyz)/2 − dz² is 0.00, with z along the axis of Vzz. These counts move charge from anions to cations, so they compare only between sites with like neighbours, and to about 0.03 electron. A positive imbalance makes Vzz more positive, but uneven p orbitals, which aren't counted, often outweigh it.", "The isomer shift is against a source in Pt, from the density at the nucleus by a straight line that is fitted to the measured shifts of 12 sites. It misses those by nearly a fifth of their range, so the shift isn't given as a value.", "The remaining notes are on the crystal's structure and ground state.", "The crystal lies 11 meV per atom above another structure of this formula, one from Alexandria in space group P-6m2."]}, "run_times": {"this_property": ["r²SCAN single point with electric field gradients (12 atoms, 648 k-points): 2.0 min on 4 vCPUs (Intel Xeon).", "r²SCAN single point with electric field gradients on a coarser k-mesh as a check (12 atoms, 320 k-points): 69 s on 4 vCPUs (Intel Xeon).", "r²SCAN single point (12 atoms, 320 k-points): 12 s on 16 vCPUs (AMD EPYC).", "Together these used 16 vCPU-minutes."]}}